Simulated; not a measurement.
{"formula": "Sr3ZnPtO6", "space_group": "R-3c", "property": "point defect", "of": {"defect": "O vacancy"}, "method": {"name": "r²SCAN supercell at one k-point, searched from several starting structures in PBEsol, corrected for its size, and set against HSE06's band edges", "program": "VASP 6.6.1, with our DFT code for the band edges and the permittivity, and pydefect 0.10.1 for the correction", "known_error": "Seven anion vacancies' levels were 0.6 eV from measured ones on average; formation energies were 0.5 eV off for Schottky and Frenkel pairs, nearly all in halides, and a like calculation of neutral oxygen vacancies was 0.8 eV off."}, "notes": ["Charges from +2 to 0 were calculated, in a supercell of 66 atoms whose images lie 9.6 Å apart. There, at one mean-value k-point, away from Γ, VASP relaxed six defect structures with PBEsol, and then, with r²SCAN, the best at each charge that the defect held. A relaxation stops, often at its first step in the second functional, once it is predicted to gain under 4 meV more in the first or 8 meV in the second, and that gain is counted. One that runs out of steps may have up to 50 meV left. The size correction (after Kumagai and Oba) uses a static permittivity of 12.9 to 13.5 by axis.", "The remaining notes are on the crystal's structure and ground state.", "In our tests on compounds of Rh, Ir, Pd, Pt or Au with oxygen or a halogen, the gap in r²SCAN was typically 30 to 50% narrower than HSE06's, which may itself be too wide."], "caution": "Some of these results are doubtful; see the notes after them.", "structure": {"cell": {"a": 9.602, "c": 11.245}, "sites": [["Sr", "18e", 0.3644, 0, 0.25], ["Zn", "6a", 0, 0, 0.25], ["Pt", "6b", 0, 0, 0], ["O", "36f", 0.0202, 0.1727, 0.3861]], "relaxed_in": "r²SCAN", "starting_structure": "a measured one from the Crystallography Open Database"}, "values": {"host_band_gap_eV": 4.39, "stable_charges": [2, 1, 0], "further_charges_may_be_stable": true, "transition_levels": [{"charges": "+2/+1", "above_valence_band_eV": 0.39, "below_conduction_band_eV": 4.01}, {"charges": "+1/0", "above_valence_band_eV": 1.34, "below_conduction_band_eV": 3.05}], "formation_energy_with_fermi_level_at_valence_band_top_eV": {"+2": -0.18, "+1": 0.2, "0": 1.54}, "formation_energy_with_fermi_level_in_mid_gap_eV": 1.54, "growth_for_these_energies": {"favours_the_defect": "most", "chemical_potentials_from_elements_at_0_K_eV": {"O": -1.72}, "in_equilibrium_with": ["solid Sr₄PtO₆ from the Materials Project", "solid Pt₇Zn (structure by analogy)", "solid SrZnO₂ from the Materials Project"]}, "opposite_growth": {"chemical_potentials_from_elements_at_0_K_eV": {"O": -1.1}, "in_equilibrium_with": ["O₂ gas at 1000 K and 1 bar"], "adds_to_formation_energy_eV": 0.62}, "unpaired_electrons": {"+2": 0, "+1": 1, "0": 0}, "capture_of_a_carrier": {"charge_before": 1, "captures": "electron", "zero_phonon_line_eV": 3.05, "relaxation_energy_eV": 0.97, "mean_phonon_energy_meV": 46, "huang_rhys_factor": 21.3, "classical_barrier_to_nonradiative_capture_eV": 1.11, "emission_peak_if_radiative_eV": 2.08, "emission_width_at_300_K_eV": 0.59}}, "ground_state": {"method": "r²SCAN", "program": "our DFT code", "energy_above_hull_meV_per_atom": 0, "magnetic_order": "none"}, "notes_on_the_results": {"notes": ["Aligned by the mean electrostatic potential, HSE06's valence-band top lies 0.88 eV below r²SCAN's, and its conduction-band bottom 0.47 eV above r²SCAN's, whose gap is 3.04 eV with the supercell's settings. These values leave out spin–orbit coupling, which narrows the ground state's gap by 0.07 eV. Unless it is said below, a deep level stays put while those edges move, so its depth changes by that edge's shift.", "At a charge of +2, its nearest Pt (at first 2.03 Å away) moves by under 0.05 Å on average, and its nearest Zn (at first 2.19 Å away) moves about 0.25 Å outwards. At a charge of +1, with one unpaired electron and 84% of the atoms' spin on one Pt and one O, its nearest Pt (at first 2.03 Å away) moves about 0.15 Å inwards, and its nearest Zn (at first 2.19 Å away) moves about 0.2 Å outwards. At a charge of 0, its nearest Pt (at first 2.03 Å away) moves about 0.3 Å inwards, and its nearest Zn (at first 2.19 Å away) moves about 0.15 Å outwards.", "At a charge of +1 the defect can capture an electron from the conduction-band bottom, which frees 3.05 eV. The atoms then move, by 3.7 amu^½ Å in mass-weighted distance, and give 0.97 eV to phonons, so the emission peaks at 2.08 eV. Of that relaxation, 0.30 eV is the correction for the cell's size, mostly for the ions' polarisation beyond it. The motion and its forces are only those within the cell. By the forces that set off that motion, the phonons' mean energy is 46 meV, and so the Huang–Rhys factor is 21. That makes the band 0.50 eV wide at half its height in the cold, and 0.59 eV at 300 K. The two states' parabolas cross 1.1 eV up, which is the classical barrier to capture without light. Any error in HSE06's gap passes into these energies. Stiff modes rule the phonons' mean energy, so the Huang–Rhys factor is a lower bound. The electron is taken from its band's edge, though by this method it first traps itself in this crystal, by 1.25 eV, which would lower the zero-phonon line by as much. In our tests in GaN, this method's emission peaks were 0.15 to 0.9 eV too low.", "No run was made at a negative charge, since the search stops where PBEsol shows no level of the defect's own for more electrons, so such a state isn't ruled out.", "O₂ is taken as no richer than at 1000 K and 1 bar, and all else is at 0 K. With the Fermi level less than 0.09 eV above the valence-band top its energy is below zero, so it would form until it had pushed the Fermi level back.", "The level (+2/+1) lies inside r²SCAN's own valence band, and would leave the gap if it moved with that edge to HSE06's. By this method, the last hole at a charge of +2 is bound hardly more deeply, if at all, than one that traps itself in the perfect crystal, which gains 0.35 eV with its self-interaction avoided. So it may belong or pass to the host, and that charge may not be stable. In such a compound of Pt, HSE06's gap may be too wide as well as too narrow, and the levels' depths err with it. The edges' error also passes into the formation energies of charged states, and of those with a shallow or localised carrier."]}, "run_times": {"this_property": ["Our DFT code, r²SCAN single point (22 atoms, 32 k-points): 11 s on 4 vCPUs (Intel Xeon).", "Our DFT code, HSE06 single point with band energies (22 atoms, 3×3×3 k-mesh, bands at 2 k-points): 35 s on 16 vCPUs (AMD EPYC).", "Our DFT code, r²SCAN single point with band energies (22 atoms, 80 k-points, bands at 4 k-points): 19 s on 4 vCPUs (Intel Xeon).", "Our DFT code, r²SCAN DFPT Γ-point phonons, permittivity and Born charges with their ground state (22 atoms, 32 k-points, further k-points of its own for the field's response): 57 s on 16 vCPUs (Intel Xeon).", "pydefect, finite-size charge corrections, 7 runs: 2 s each on 4 vCPUs, summing to 14 s.", "Its runs, timed or not, include those on the perfect crystal, and any on an element, but not those behind its hull of competing phases."]}}